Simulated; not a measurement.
{"molecule": "Zn(NHtBu)2", "what": "The cross section and rate for the ionisation of bis(tert-butylamido)zinc by electrons, with its polarisability, in the gas", "formula": "C8H20N2Zn", "ligands": {"NHtBu": "tert-butylamido"}, "about": "Each species is calculated as one molecule in vacuum, in its lowest form found. Molecules are chosen to fill series, and some have never been made.", "series": ["The ions of Zn(NHtBu)X, in the gas", "The ions of ZnX2, in the gas", "The ions of ZnH₂₋ₙ(NHtBu)ₙ, in the gas", "The ions of ZnMe₂₋ₙ(NHtBu)ₙ, in the gas", "The ions of ZnEt₂₋ₙ(NHtBu)ₙ, in the gas"], "method": {"structure": "The lowest form found of the neutral, a singlet, from starts that the learned potential OrbMol-v2 proposed. It was relaxed in ωB97X-D3(BJ), in PySCF.", "cross_section": "The binary-encounter-Bethe (BEB) model of Kim and Rudd (Phys. Rev. A 50, 3954), a formula with no fitted constant, on the binding and kinetic energies of Hartree–Fock orbitals from PySCF 2.15.1. Those are in def2-TZVP. The level with the largest share (59%) of the orbital that ωB97X-D3(BJ)'s ion lacks is moved to ωB97M-V's vertical ionisation energy, as is any that lies above that, and the others keep Hartree–Fock's energies, which are often too deep. The rates depend strongly on those levels, so they're rougher than the peak. It's the total over all the ions that a collision gives, but leaves out excitation followed by autoionisation. Orbitals of like energies are listed together. Atoms beyond Ne have that basis uncontracted, and SBKJC core potentials, after Huo and Kim (Chem. Phys. Lett. 319, 576). Ionisation from those cores is left out.", "on_G₀W₀'s_levels": "The same sum, on ωB97X-D3(BJ)'s orbitals in that basis, with their binding energies from PySCF's G₀W₀ (density-fitted, by analytic continuation), and with no level moved. Each estimates a band of the photoelectron spectrum, without spin–orbit coupling, though beyond about 20 eV a real band often breaks up into satellites. Levels that DFT puts deeper than 40 eV only keep DFT's energies, and are marked so. A level's make-up is Löwdin's, in the free atoms' orbitals.", "dipole_and_polarisability": "ωB97M-V without its VV10 term, in PySCF, with all electrons in x2c-TZVPPall and diffuse functions. The polarisability is the electronic part alone, from the dipole in small static fields."}, "checks_against_measurements": ["On 13 measured peak cross sections of main-group molecules (etchants, CO2 and halides of Si, Ga, Ge and Sn), BEB on Hartree–Fock's levels is off by a mean of 1.54 Å² (20.6%), and it misses the limits that were set beforehand (20% in values, 50% in their differences, and 85% of those with the right sign). Its mean signed error is -9.8%, and its largest is 3.71 Å². Its differences between related molecules are 38% off, and 10 of the 11 that are clearly not zero have the right sign. On those 13, BEB on G₀W₀'s levels is off by 22.7%, and misses the limits too. On 7 more (alcohols, oxides of nitrogen and C2H2), which are too few to judge, the two are off by 12.5% and 20.6%, or 16.1% and 19.5% with a rough value for SiMe4.", "The rates, and the cross sections away from the peak, aren't checked.", "On 240 measured photoelectron bands up to 20 eV, of 50 small closed-shell molecules with no metal (matched in order), G₀W₀ is off by a mean of 0.24 eV (1.6%) and at most 1.0 eV, which passes the limit of 3% that was set beforehand. On 58 measured first bands of closed shells, many with heavy atoms, G₀W₀ is off by a mean of 0.15 eV (1.3%) and at most 0.5 eV, which passes the limit of 3% that was set beforehand. Radicals' aren't checked.", "On 16 measured polarisabilities (of hydrides, halides, three metallocenes and OsO4), ωB97M-V is off by a mean of 0.31 Å³ (3.6%), which passes the limit of 6% that was set beforehand, as do its trends. It had no case like this one, so this counts as unchecked."], "vertical_ionisation_energy_eV": {"ωB97M-V": 7.92, "PBE0-D3(BJ)": 7.52, "r²SCAN-D4": 7.26, "B2GP-PLYP-D3(BJ)": 7.9}, "Hartree–Fock_orbitals_[binding_eV,kinetic_eV,electrons]": [[9.1, 47.3, 2, "moved to the ionisation energy"], [9.2, 44.9, 2], [11.6, 41.9, 2], [12.2, 41.0, 2], [12.8, 34.7, 6], [13.0, 42.7, 2], [13.8, 29.7, 4], [13.9, 35.4, 4], [14.5, 27.3, 4], [14.9, 29.0, 2], [15.0, 32.1, 2], [16.1, 35.9, 2], [16.3, 28.1, 6], [17.0, 33.9, 4], [19.8, 74.6, 2], [19.9, 50.9, 2], [21.3, 253.4, 4], [21.3, 293.9, 6], [25.2, 34.8, 8], [27.2, 42.7, 2], [27.4, 47.5, 2], [31.4, 43.2, 4], [105.7, 151.2, 6], [158.0, 79.2, 2], [305.3, 435.9, 16], [421.8, 601.9, 4]], "BEB_cross_section_Å²": {"8 eV": 0.0132, "10 eV": 0.47, "12 eV": 1.1, "15 eV": 3.25, "20 eV": 9.17, "30 eV": 18.2, "50 eV": 26.2, "70 eV": 28.1, "100 eV": 27.7, "200 eV": 22.5, "500 eV": 13.6, "1000 eV": 8.37}, "its_peak": {"eV": 78, "Å²": 28.2}, "BEB_rate_coefficient_for_Maxwellian_electrons_m³_per_s": {"kT = 2 eV": {"value": 7.2e-16, "with_the_methods'_highest_and_lowest_ionisation_energies": [7.2e-16, 9.3e-16]}, "kT = 3 eV": {"value": 5.3e-15, "with_the_methods'_highest_and_lowest_ionisation_energies": [5.3e-15, 6e-15]}, "kT = 5 eV": {"value": 3.4e-14, "with_the_methods'_highest_and_lowest_ionisation_energies": [3.4e-14, 3.6e-14]}, "kT = 10 eV": {"value": 1.8e-13, "with_the_methods'_highest_and_lowest_ionisation_energies": [1.8e-13, 1.9e-13]}}, "on_G₀W₀'s_levels": {"G₀W₀_levels_[binding_eV,kinetic_eV,electrons,make-up]": [[8.2, 50.0, 4, "80% N 2p"], [10.8, 43.3, 2, "42% C 2p, 40% N 2p"], [11.4, 43.9, 2, "56% C 2p"], [11.9, 35.6, 6, "62% C 2p, 25% H 1s"], [12.1, 55.7, 2, "36% C 2p, 24% N 2p"], [12.9, 33.6, 2, "53% C 2p, 38% H 1s"], [12.9, 39.2, 4, "44% C 2p, 34% H 1s"], [13.0, 29.4, 2, "56% C 2p, 42% H 1s"], [13.7, 29.0, 4, "59% C 2p, 35% H 1s"], [13.9, 33.1, 2, "52% C 2p, 31% H 1s"], [14.0, 44.5, 2, "51% C 2p, 29% H 1s"], [14.9, 56.4, 2, "57% C 2p, 24% H 1s"], [15.1, 31.1, 4, "62% C 2p, 24% H 1s"], [15.1, 40.7, 2, "63% C 2p, 25% H 1s"], [15.5, 84.9, 2, "44% C 2p, 20% H 1s"], [15.7, 72.1, 2, "45% C 2p, 21% H 1s"], [16.6, 228.6, 4, "74% Zn 3d"], [16.6, 301.7, 4, "99% Zn 3d"], [16.9, 178.9, 2, "56% Zn 3d, 24% N 2p"], [18.1, 48.6, 2, "27% H 1s, 24% C 2p"], [18.2, 66.5, 2, "22% C 2p, 22% H 1s"], [22.2, 35.5, 8, "48% C 2s, 33% H 1s"], [23.6, 45.1, 4, "30% C 2s, 26% N 2s"], [26.8, 43.4, 4, "38% C 2s, 31% N 2s"], [90.2, 150.5, 6, "100% Zn 3p", "DFT's"], [137.4, 78.8, 2, "99% Zn 3s", "DFT's"], [279.4, 435.5, 16, "99% C 1s", "DFT's"], [390.9, 601.4, 4, "100% N 1s", "DFT's"]], "BEB_cross_section_Å²": {"10 eV": 0.595, "12 eV": 1.4, "15 eV": 4.44, "20 eV": 11.1, "30 eV": 20.9, "50 eV": 29.2, "70 eV": 31.2, "100 eV": 30.7, "200 eV": 25.0, "500 eV": 15.1, "1000 eV": 9.33}, "its_peak": {"eV": 78, "Å²": 31.3}, "BEB_rate_coefficient_for_Maxwellian_electrons_m³_per_s": {"kT = 2 eV": 9.3e-16, "kT = 3 eV": 6.7e-15, "kT = 5 eV": 4.1e-14, "kT = 10 eV": 2.1e-13}, "agreement": "Its first level, at 8.09 eV, is 2% above ωB97M-V's vertical ionisation energy. Its peak is 11% above that on Hartree–Fock's levels, and its rate at kT = 3 eV is 27% above theirs."}, "in_ωB97M-V": {"dipole_moment_D": 0.35, "mean_polarisability_Å³": 21.4}, "atoms_in_ωB97X-D3(BJ)_Å": "Zn 0.000 0.000 0.000; C -1.779 2.053 -1.307; C -1.920 2.154 0.216; C -1.248 3.448 0.707; C -3.411 2.177 0.591; N -1.290 0.975 0.811; H -0.715 2.048 -1.603; H -2.248 1.126 -1.676; H -2.256 2.906 -1.813; H -1.724 4.346 0.279; H -0.181 3.452 0.430; H -1.312 3.520 1.805; H -3.923 3.054 0.162; H -3.908 1.264 0.230; H -3.530 2.219 1.686; H -1.407 0.950 1.814; C 1.232 -3.449 -0.738; C 0.938 -2.215 -1.609; C -0.547 -2.201 -1.987; C 1.789 -2.276 -2.887; N 1.236 -0.979 -0.886; H 1.027 -4.390 -1.277; H 0.615 -3.427 0.174; H 2.290 -3.457 -0.430; H -0.828 -3.102 -2.553; H -1.183 -2.171 -1.083; H -0.779 -1.319 -2.606; H 1.576 -1.407 -3.529; H 1.595 -3.197 -3.461; H 2.862 -2.256 -2.635; H 2.218 -0.897 -0.667", "run_times": ["ωB97X-D3(BJ) relaxations of a neutral species, with its vibrations, and its single points in four functionals and with spin–orbit coupling, and its ions at that structure, its Hartree–Fock orbitals and its dipole in small fields, in PySCF (31 atoms): 1,847 s on 16 vCPUs (AMD EPYC).", "ωB97X-D3(BJ) single points of a neutral and its cation, with the neutral's Hartree–Fock orbitals and G0W0 levels, in PySCF (31 atoms): 598 s on 16 vCPUs (AMD EPYC)."]}